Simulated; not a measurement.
{"formula": "CuHgGeF6", "space_group": "C2", "property": "band gap", "method": {"name": "HSE06, without phonons or spin–orbit coupling", "program": "dft", "known_error": "In our tests HSE06 left no gap in two magnets that are measured to have one of about 1 eV or more."}, "notes": ["The calculation keeps the crystal's symmetry, so it could miss a gap that needs orbitals or charges to order, or atoms to pair.", "The remaining notes are on the crystal's structure and ground state.", "Without a U, r²SCAN can turn an insulating oxide or halide with moments into a metal.", "r²SCAN can give a metal moments that are too large, or that the real one lacks, and can choose the wrong order."], "caution": "The crystal's structure or ground state is in some doubt; see the notes after the results.", "values": {"band_gap_eV": 0.0, "sizes_of_the_largest_moments_within_atomic_spheres_μB": {"Cu": 0.62}}, "structure": {"cell": {"a": 14.759, "b": 9.081, "c": 5.308, "beta": 102.94}, "sites": [["Cu", "4c", 0.2414, 0, 0.2326], ["Hg", "2a", 0, 0.4224, 0], ["Hg", "2b", 0, 0.4168, 0.5], ["Ge", "4c", 0.2396, 0.1612, 0.7455], ["F", "4c", 0.1638, 0.1642, 0.4331], ["F", "4c", 0.1729, 0.2981, 0.8647], ["F", "4c", 0.1751, 0.014, 0.8579], ["F", "4c", 0.1826, 0.6394, 0.9361], ["F", "4c", 0.1879, 0.8102, 0.3252], ["F", "4c", 0.1907, 0.5307, 0.3933]], "relaxed_in": "r²SCAN", "starting_structure": "a calculated one from the Alexandria database"}, "ground_state": {"method": "r²SCAN", "program": "dft", "energy_above_hull_meV_per_atom": 45, "band_gap_eV": 0.0, "band_gap_with_spin_orbit_eV": 0.0, "magnetic_order": "ferromagnetic", "kind_of_order_is_decided_in_this_method": false}, "notes_on_the_results": {"notes": ["Neither spin has a gap at the Fermi level in HSE06.", "The remaining notes are on the crystal's structure and ground state.", "The crystal's relaxation began in space group P312 with 9 atoms in the primitive cell, and didn't keep that symmetry.", "The magnetic order is undecided, since an order that lay near or below parallel spins in rougher runs has no final run on this structure."]}, "run_times": {"this_property": ["HSE06 single point with band energies (18 atoms, 45 k-points, bands at 7 k-points, spin-polarised): 2.5 min on 16 vCPUs (Intel Xeon).", "HSE06 single point with band energies (18 atoms, 45 k-points, bands at 7 k-points, spin-polarised): 3.8 min on 32 vCPUs (Intel Xeon).", "PBEsol+U single point, 2 runs (18 atoms, 9 k-points, spin-polarised): 8 to 11 s each on 4 vCPUs (Intel Xeon).", "PBEsol+U search for the lowest filling of the orbitals (18 atoms, 9 k-points, spin-polarised, light settings): 12 s on 4 vCPUs (Intel Xeon).", "Together these used 2.7 vCPU-hours."]}}